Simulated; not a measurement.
{"formula": "ScZr3Rh12", "space_group": "P4/mmm", "property": "electric field gradients and quadrupole couplings", "method": {"name": "r²SCAN", "program": "dft", "known_error": "In our tests on 74 crystals, 83 quadrupole couplings of various elements lay typically 10% from the measured ones, and within 25% four times in five, though small ones can be far off."}, "notes": ["The gradients are for atoms at rest. Vzz is the tensor's principal value of largest size. A coupling is the size of eQVzz/h, for the isotope's tabulated quadrupole moment Q (Stone, IAEA, INDC(NDS)-0833, 2021). A site's number counts its element's sites in the structure's order."], "caution": "Some of these results are doubtful; see the notes after them.", "structure": {"cell": {"a": 3.924, "c": 15.67}, "sites": [["Sc", "1a", 0, 0, 0], ["Zr", "1b", 0, 0, 0.5], ["Zr", "2g", 0, 0, 0.2488], ["Rh", "1c", 0.5, 0.5, 0], ["Rh", "1d", 0.5, 0.5, 0.5], ["Rh", "2h", 0.5, 0.5, 0.2492], ["Rh", "4i", 0, 0.5, 0.1237], ["Rh", "4i", 0, 0.5, 0.3744]], "relaxed_in": "r²SCAN", "starting_structure": "a guess, made by putting other elements into another crystal's structure, and relaxing or resizing it with learned potentials"}, "values": {"sites": {"Sc": {"Vzz_1e21_V_per_m2": 0.13, "asymmetry": 0.0, "Vzz_axis": "along c", "isotope": "45Sc", "quadrupole_coupling_size_MHz": 0.669, "highest_NQR_line_MHz": 0.143}, "Zr1": {"Vzz_1e21_V_per_m2": null}, "Zr2": {"Vzz_1e21_V_per_m2": -0.07, "asymmetry": 0.0, "isotope": "91Zr", "quadrupole_coupling_size_MHz": 0.293, "highest_NQR_line_MHz": 0.088}, "Rh1": {"Vzz_1e21_V_per_m2": -3.93, "asymmetry": 0.0}, "Rh2": {"Vzz_1e21_V_per_m2": -4.14, "asymmetry": 0.0}, "Rh3": {"Vzz_1e21_V_per_m2": -5.06, "asymmetry": 0.0}, "Rh4": {"Vzz_1e21_V_per_m2": -4.99, "asymmetry": 0.07}, "Rh5": {"Vzz_1e21_V_per_m2": -4.48, "asymmetry": 0.06}}}, "ground_state": {"method": "r²SCAN", "program": "dft", "energy_above_hull_meV_per_atom": 2, "magnetic_order": "none"}, "notes_on_the_results": {"notes": ["In 10²¹ V/m², Vzz comes out as −0.06 (asymmetry 0.00) at Zr1. That isn't given as a value, since it changes much with the k-points.", "At Sc, a coarser mesh of k-points changes the gradient by 6%.", "At Zr2, Rh1, Rh2, Rh3, Rh4 and Rh5, a coarser mesh of k-points may change the gradient by up to a quarter, or by 0.04 × 10²¹ V/m² where it is small."]}, "run_times": {"this_property": ["r²SCAN single point with electric field gradients (16 atoms, 768 k-points): 25 s on 16 vCPUs (Intel Xeon).", "r²SCAN single point with electric field gradients (16 atoms, 392 k-points): 64 s on 4 vCPUs (Intel Xeon).", "Together these used 11 vCPU-minutes."]}}